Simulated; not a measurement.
{"formula": "MgMn2Te4", "space_group": "Fd-3m", "property": "band gap", "method": {"name": "HSE06, without phonons or spin–orbit coupling", "program": "dft", "known_error": "In our tests HSE06 and r²SCAN disagreed on which magnets are half-metals, as on Co₂MnSi and Co₂FeSi, and we have no test of one spin's gap against measurement."}, "notes": ["HSE06 exaggerates a metal's splitting of the spins, and can make a half-metal of one that really has no such gap, or no moments.", "The calculation keeps the crystal's symmetry, so it could miss a gap that needs orbitals or charges to order, or atoms to pair.", "The remaining notes are on the crystal's structure and ground state.", "r²SCAN+rVV10 can give a metal moments that are too large, or that the real one lacks, and can choose the wrong order."], "caution": "The crystal's structure or ground state is in some doubt; see the notes after the results.", "values": {"band_gap_eV": 0.0, "gap_of_one_spin_eV": 1.75}, "structure": {"origin_choice": 2, "cell": {"a": 11.702}, "sites": [["Mg", "8a", 0.125, 0.125, 0.125], ["Mn", "16d", 0.5, 0.5, 0.5], ["Te", "32e", 0.2607, 0.2607, 0.2607]], "relaxed_in": "r²SCAN+rVV10", "starting_structure": "a calculated one from the Open Quantum Materials Database"}, "ground_state": {"method": "r²SCAN+rVV10", "program": "dft", "energy_above_hull_meV_per_atom": 67, "band_gap_eV": 0.0, "band_gap_with_spin_orbit_eV": 0.0, "magnetic_order": "ferromagnetic"}, "notes_on_the_results": {"notes": ["It is a half-metal in HSE06: the minority spin has a gap of 1.75 eV, with the Fermi level about 0.4 eV above the gap's lower edge.", "In r²SCAN+rVV10 it is a half-metal too.", "The remaining notes are on the crystal's structure and ground state.", "The Mn ions lie on a symmetry axis and, by a rough count from the net moment, may have their d level partly filled, and no run started from a Jahn–Teller distortion that alternates from ion to ion. So r²SCAN+rVV10 could have missed a gap that needs such a distortion, or an order of the orbitals or charges."]}, "run_times": {"this_property": ["HSE06 single point with band energies, 2 runs (14 atoms, 4×4×4 k-mesh, bands at 3 k-points, spin-polarised): 52 to 56 s each on 32 vCPUs (AMD EPYC).", "PBEsol+U single point, 2 runs (14 atoms, 2×2×2 k-mesh, spin-polarised): 9 to 11 s each on 4 vCPUs.", "PBEsol+U search for the lowest filling of the orbitals (14 atoms, 2×2×2 k-mesh, spin-polarised, light settings): 7 s on 4 vCPUs (AMD EPYC).", "Together these used 59 vCPU-minutes."]}}